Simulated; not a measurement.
{"formula": "La3Rh2(CN)2N", "space_group": "I4/mmm", "property": "electric field gradients and quadrupole couplings", "method": {"name": "r²SCAN", "program": "dft", "known_error": "In our tests on 74 crystals, 83 quadrupole couplings of various elements lay typically 10% from the measured ones, and within 25% four times in five, though small ones can be far off."}, "notes": ["The gradients are for atoms at rest. Vzz is the tensor's principal value of largest size. A coupling is the size of eQVzz/h, for the isotope's tabulated quadrupole moment Q (Stone, IAEA, INDC(NDS)-0833, 2021). A site's number counts its element's sites in the structure's order."], "caution": "Some of these results are doubtful; see the notes after them.", "structure": {"cell": {"a": 3.787, "c": 20.308}, "sites": [["La", "2a", 0, 0, 0], ["La", "4e", 0, 0, 0.3726], ["Rh", "4d", 0, 0.5, 0.25], ["C", "4e", 0, 0, 0.1919], ["N", "2b", 0, 0, 0.5], ["N", "4e", 0, 0, 0.1248]], "relaxed_in": "r²SCAN", "starting_structure": "a calculated one from the Open Quantum Materials Database"}, "values": {"sites": {"La1": {"Vzz_1e21_V_per_m2": 4.35, "asymmetry": 0.0, "isotope": "139La", "quadrupole_coupling_size_MHz": 21.7, "highest_NQR_line_MHz": 4.64}, "La2": {"Vzz_1e21_V_per_m2": -11.4, "asymmetry": 0.0, "isotope": "139La", "quadrupole_coupling_size_MHz": 56.6, "highest_NQR_line_MHz": 12.1}, "Rh": {"Vzz_1e21_V_per_m2": 5.49, "asymmetry": 0.0}, "C": {"Vzz_1e21_V_per_m2": -2.06, "asymmetry": 0.0}, "N1": {"Vzz_1e21_V_per_m2": 0.1, "asymmetry": 0.0, "Vzz_axis": "along c (towards a neighbouring La)", "isotope": "14N", "quadrupole_coupling_size_MHz": 0.048, "highest_NQR_line_MHz": 0.036}, "N2": {"Vzz_1e21_V_per_m2": 1.0, "asymmetry": 0.0, "Vzz_axis": "along c (towards a neighbouring C)", "isotope": "14N", "quadrupole_coupling_size_MHz": 0.496, "highest_NQR_line_MHz": 0.372}}}, "ground_state": {"method": "r²SCAN", "program": "dft", "energy_above_hull_meV_per_atom": 27, "magnetic_order": "none"}, "notes_on_the_results": {"notes": ["By Löwdin's projections, N1's p orbital along the axis of Vzz holds 1.36 electrons, and the two across it 1.39 each on average; N2's p orbital along the axis of Vzz holds 1.27 electrons, and the two across it 1.39 each on average. These counts move charge from anions to cations, so they compare only between sites with like neighbours, and to about 0.03 electron. In our tests an imbalance of under 0.2 electron followed the gradient poorly.", "At La1, La2, Rh and C, a coarser mesh of k-points may change the gradient by up to a quarter, or by 0.04 × 10²¹ V/m² where it is small."]}, "run_times": {"this_property": ["r²SCAN single point with electric field gradients, 2 runs (10 atoms): 11 s (2,700 k-points) and 11 s (1,600 k-points) on 16 vCPUs (AMD EPYC).", "r²SCAN single point (10 atoms, 675 k-points): 22 s on 4 vCPUs (AMD EPYC).", "Together these used 7.3 vCPU-minutes."]}}